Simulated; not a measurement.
{"material": "amorphous SiO₂/largely crystalline HfO₂ with an oxide layer of 75% Dy and 25% Ti", "family": "dipole layers between amorphous silica and largely crystalline hafnia", "design": {"dopant": "Dy", "codopant": "Ti", "share": 25}, "added_cations_1e14_per_cm2": {"Dy": 5.44, "Ti": 1.81}, "method": "Learned potentials made this structure. NEP89 quenched the two films, and PET-MAD relaxed them, and then, with every mass set to 25 u, melted the middle of the stack at 5000 K, held it at 3200 K for 4.5 ps, cooled it to 1400 K in 9 ps and then to 100 K, and relaxed it. r²SCAN in our DFT code at 500 eV (PAW, Γ point, dipole correction) then relaxed it for up to 12 steps, towards 0.12 eV/Å. Atoms tagged 0 stayed where the potentials put them, and those tagged 2 moved as one body. The undoped stacks' and crystalline oxides' values were calculated beforehand in our DFT code, with the same PAW files. A threshold shift is the vacuum step of a blank, which is the same stack with a layer of HfO₂, less this stack's. The learned potential is poor for open 4f shells, so it melted Y in place of Dy, and only the DFT relaxation tells the two apart. There Dy is trivalent, with its 4f electrons held in the core, so their levels are left out of the gap.", "check_against_measurements": "This method missed its check: for six elements, differences between mean shifts were 0.32 V off, where 0.25 was allowed and predicting no change gives 0.44. That supports a large change's direction, and not its size. The other quantities are unchecked. Measured with Dy alone, in other stacks: about −0.25 V from a 1 nm cap, of which an unknown share reached the interface (Van Elshocht et al., Journal of Vacuum Science and Technology B 27, 209, 2009). Measured with Ti alone, in other stacks: about +0.25 V for 1 nm of its oxide (Maeng et al., Applied Physics Letters 96, 082905, 2010).", "limits": "There is no silicon channel, gate metal or fixed charge, and the layer was put at the interface by hand. The potentials have no explicit long-range electrostatics. PET-MAD's energies favour large dipoles more than r²SCAN's do, so it probably exaggerates differences between layers. The slab's free faces can set its gap. The melt's height is fixed by an assumed volume for each oxide, which the added thickness mostly repeats.", "note": "This is one small glass. Its step scatters from glass to glass by 0.6 to 1.2 V, depending on the layer, so only the mean of many is a prediction. A state's shares are as our DFT code divides it among the atoms, and another division would give other shares.", "caution": "Some of these results are doubtful; see the notes after them.", "zero_of_the_shifts": "The blank only adds HfO₂ to HfO₂, which should shift nothing, yet its vacuum step lies 0.26 ± 0.05 V from that of the stack with no layer, for an unknown cause. So the zero of these shifts is unsure by about that much, and those from the blank were mostly more negative than the measured ones. This layer's mean shift is negative from the blank and positive from the stack with no layer, so the calculation doesn't show which way it moves a threshold.", "threshold_shift_of_all_cells_V": {"mean": -0.188, "standard_error": 0.069, "cells": 127, "mean_from_the_stack_with_no_layer": 0.077}, "r2SCAN": {"vacuum_step_hafnia_less_silica_eV": -0.264, "slab_gap_eV": 3.59, "highest_filled_state_shares": {"Si": 0.0, "O": 0.95, "Hf": 0.05, "Dy": 0.0, "Ti": 0.0}, "lowest_empty_state_shares": {"Si": 0.01, "O": 0.22, "Hf": 0.04, "Dy": 0.01, "Ti": 0.73}, "threshold_shift_V": -1.758, "largest_force_left_eV_per_angstrom": 0.086, "dopants": {"Dy": {"effective_coordination_number": 5.67, "oxygen_bond_angstrom": 2.283, "share_of_its_oxygens_on_Si": 0.25, "share_of_its_oxygens_on_Hf": 0.75}, "Ti": {"effective_coordination_number": 4.17, "oxygen_bond_angstrom": 1.848, "share_of_its_oxygens_on_Si": 0.44, "share_of_its_oxygens_on_Hf": 0.56}}, "Si_O_Si_bridges": 43, "oxygens_on_one_Si": 10, "O_O_bonds": 0}, "structure_from_the_learned_potentials": {"cell_angstrom": [10.5, 10.5, 29.0], "elements": "Si O Si O Si O Si Si O O O Si O Si O O O Si O O O O Si O Si O O O O Si O O O O O O Si Si Si Si Si O O O O O Si O O O O O O O O O Si O O O Si Si O O O Si O Si O O Si Si O O Hf Hf O O Hf O Hf O O O O Hf Hf O Hf O Hf O O Hf O O O O O Hf O Hf O O O O Hf O O O O Hf O O Hf O O Hf Hf O O Hf O Hf Hf O Hf O O O Hf O O O Hf O O O O O O Hf Hf O Dy Dy O O O Ti O O Dy O O Dy O O O Ti O Dy O O Dy", "tags": "010100001111110111111101100110010010111010000111100000100001010011010010121221122121122112221112211121211111221211112211122212121221221222121222111111111111111111111", "positions_angstrom": [[3.743, 9.258, 7.177], [2.628, 3.334, 13.522], [0.996, 9.025, 6.336], [3.007, 2.618, 10.834], [5.669, 6.847, 7.343], [3.729, 0.395, 7.391], [1.188, 6.043, 6.016], [9.689, 3.949, 5.785], [9.817, 8.723, 12.183], [1.841, 2.242, 16.523], [6.621, 2.95, 12.185], [8.752, 1.057, 9.219], [1.729, 6.982, 9.828], [1.856, 5.394, 10.054], [6.398, 7.084, 8.768], [6.232, 5.466, 12.643], [0.595, 3.082, 11.951], [6.329, 4.374, 11.461], [0.382, 4.723, 9.801], [9.078, 10.13, 9.98], [4.161, 2.689, 15.667], [2.238, 5.046, 11.592], [3.985, 4.706, 6.138], [6.792, 9.836, 19.174], [2.168, 3.454, 11.997], [5.349, 4.508, 5.212], [6.988, 3.467, 7.046], [9.079, 2.146, 10.388], [5.505, 0.502, 16.606], [10.188, 5.199, 8.451], [9.614, 4.097, 7.412], [0.149, 0.578, 11.944], [8.946, 6.193, 8.735], [3.477, 3.138, 6.376], [5.211, 7.822, 13.412], [4.702, 2.614, 8.458], [7.328, 2.156, 13.417], [8.887, 7.36, 12.218], [3.929, 3.418, 9.7], [4.295, 1.884, 7.073], [9.915, 2.034, 11.791], [2.595, 9.152, 6.028], [4.532, 5.652, 7.388], [8.241, 4.316, 5.08], [0.747, 9.041, 7.946], [2.906, 4.556, 9.123], [3.029, 7.067, 15.798], [8.026, 7.401, 10.841], [1.19, 9.372, 10.386], [8.18, 1.117, 6.041], [0.695, 7.567, 5.669], [9.844, 1.242, 8.051], [0.072, 10.287, 5.848], [0.232, 5.026, 5.199], [7.814, 7.514, 13.437], [2.716, 5.594, 5.613], [6.854, 4.629, 5.894], [5.634, 1.477, 6.261], [7.288, 1.22, 8.452], [4.998, 4.19, 10.603], [9.772, 1.103, 6.399], [10.274, 9.782, 11.042], [5.046, 8.304, 6.841], [3.22, 8.6, 8.57], [7.36, 4.945, 10.338], [7.627, 6.398, 9.639], [6.85, 6.189, 6.404], [1.713, 8.46, 9.158], [0.929, 5.877, 7.627], [10.278, 2.436, 5.601], [6.352, 6.76, 13.615], [7.044, 1.832, 6.956], [6.974, 4.283, 17.265], [3.064, 3.086, 21.908], [3.417, 0.929, 16.448], [1.815, 6.578, 23.494], [5.918, 4.832, 23.918], [7.017, 5.232, 19.996], [2.459, 10.251, 19.8], [0.668, 4.828, 23.92], [1.816, 3.08, 23.494], [6.719, 2.781, 19.451], [8.313, 3.079, 21.908], [9.434, 1.374, 20.354], [3.186, 0.047, 14.708], [9.727, 8.328, 22.39], [7.065, 3.08, 23.494], [1.551, 10.011, 16.758], [2.944, 3.1, 19.798], [0.671, 8.328, 23.914], [4.478, 8.332, 22.39], [5.592, 10.082, 22.104], [4.204, 4.8, 20.34], [5.65, 4.595, 18.769], [9.03, 5.601, 15.763], [0.67, 1.33, 23.917], [8.312, 6.583, 21.907], [3.724, 10.271, 18.28], [1.834, 8.21, 19.424], [8.342, 7.583, 16.417], [3.111, 4.833, 23.866], [8.503, 6.493, 19.729], [0.341, 6.576, 22.104], [4.561, 6.314, 18.333], [4.316, 8.25, 20.202], [9.084, 9.115, 17.614], [8.737, 10.09, 19.528], [9.345, 8.286, 20.273], [0.343, 3.08, 22.104], [3.062, 10.079, 21.906], [6.516, 6.15, 15.145], [9.728, 4.828, 22.391], [10.072, 3.283, 18.036], [8.591, 1.225, 18.032], [0.246, 1.307, 17.489], [10.193, 8.086, 15.565], [8.362, 1.334, 23.866], [1.814, 10.078, 23.491], [0.579, 8.458, 17.775], [1.941, 4.839, 19.094], [9.951, 6.618, 18.102], [9.728, 1.331, 22.39], [5.92, 1.33, 23.919], [7.064, 6.581, 23.493], [8.633, 3.046, 19.644], [3.112, 8.33, 23.864], [3.161, 6.636, 19.744], [3.112, 1.332, 23.859], [0.384, 10.184, 18.957], [8.359, 4.831, 23.862], [4.478, 4.831, 22.391], [9.608, 4.822, 20.197], [8.363, 8.331, 23.866], [8.312, 10.082, 21.909], [0.555, 4.984, 17.667], [5.591, 3.081, 22.106], [3.062, 6.581, 21.907], [5.92, 8.333, 23.917], [1.06, 4.605, 15.787], [0.339, 10.079, 22.104], [8.896, 2.102, 13.011], [4.48, 1.33, 22.388], [7.066, 10.08, 23.495], [5.591, 6.582, 22.103], [5.21, 9.577, 14.581], [5.592, 1.114, 18.805], [1.724, 1.638, 19.219], [9.988, 0.727, 15.674], [2.1, 7.686, 14.571], [7.464, 4.644, 15.649], [4.023, 1.291, 20.359], [7.393, 3.009, 14.812], [5.409, 8.379, 18.075], [7.321, 7.121, 18.11], [9.848, 6.149, 12.579], [7.826, 0.509, 16.062], [4.212, 8.124, 16.166], [4.294, 3.022, 18.364], [7.027, 8.933, 15.83], [2.823, 3.755, 15.306], [6.772, 0.714, 13.877], [0.376, 6.227, 14.45], [1.918, 6.915, 17.061], [3.476, 5.531, 15.415], [1.022, 9.787, 14.69]]}, "structure_after_r2SCAN": {"cell_angstrom": [10.5, 10.5, 29.0], "elements": "Si O Si O Si O Si Si O O O Si O Si O O O Si O O O O Si O Si O O O O Si O O O O O O Si Si Si Si Si O O O O O Si O O O O O O O O O Si O O O Si Si O O O Si O Si O O Si Si O O Hf Hf O O Hf O Hf O O O O Hf Hf O Hf O Hf O O Hf O O O O O Hf O Hf O O O O Hf O O O O Hf O O Hf O O Hf Hf O O Hf O Hf Hf O Hf O O O Hf O O O Hf O O O O O O Hf Hf O Dy Dy O O O Ti O O Dy O O Dy O O O Ti O Dy O O Dy", "tags": "010100001111110111111101100110010010111010000111100000100001010011010010121221122121122112221112211121211111221211112211122212121221221222121222111111111111111111111", "positions_angstrom": [[3.743, 9.258, 7.177], [2.584, 3.585, 13.566], [0.996, 9.025, 6.336], [3.156, 2.705, 10.915], [5.669, 6.847, 7.343], [3.729, 0.395, 7.391], [1.188, 6.043, 6.016], [9.689, 3.949, 5.785], [9.815, 8.73, 12.163], [1.682, 2.467, 16.188], [6.522, 3.025, 12.055], [8.747, 1.076, 9.215], [1.698, 7.013, 9.816], [1.844, 5.418, 10.023], [6.398, 7.084, 8.768], [6.162, 5.545, 12.573], [0.706, 3.036, 11.86], [6.294, 4.475, 11.385], [0.372, 4.737, 9.803], [9.05, 10.151, 9.973], [4.069, 2.821, 15.634], [2.258, 5.114, 11.547], [3.985, 4.706, 6.138], [6.505, 10.475, 18.792], [2.23, 3.544, 12.02], [5.349, 4.508, 5.212], [6.988, 3.467, 7.046], [9.106, 2.183, 10.344], [5.228, 0.539, 16.212], [10.188, 5.199, 8.451], [9.614, 4.097, 7.412], [0.002, 0.605, 12.006], [8.946, 6.193, 8.735], [3.477, 3.138, 6.376], [5.135, 7.935, 13.174], [4.702, 2.614, 8.458], [7.294, 2.319, 13.3], [8.831, 7.394, 12.153], [3.946, 3.476, 9.679], [4.295, 1.884, 7.073], [9.914, 2.132, 11.764], [2.595, 9.152, 6.028], [4.532, 5.652, 7.388], [8.241, 4.316, 5.08], [0.747, 9.041, 7.946], [2.852, 4.532, 9.077], [2.847, 7.35, 15.704], [7.998, 7.511, 10.771], [1.166, 9.444, 10.38], [8.18, 1.117, 6.041], [0.695, 7.567, 5.669], [9.844, 1.242, 8.051], [0.072, 10.287, 5.848], [0.232, 5.026, 5.199], [7.751, 7.563, 13.36], [2.716, 5.594, 5.613], [6.854, 4.629, 5.894], [5.634, 1.477, 6.261], [7.288, 1.22, 8.452], [5.02, 4.39, 10.426], [9.772, 1.103, 6.399], [10.235, 9.82, 11.04], [5.046, 8.304, 6.841], [3.22, 8.6, 8.57], [7.421, 5.0, 10.347], [7.639, 6.437, 9.628], [6.85, 6.189, 6.404], [1.707, 8.494, 9.174], [0.929, 5.877, 7.627], [10.278, 2.436, 5.601], [6.242, 6.876, 13.504], [7.044, 1.832, 6.956], [6.936, 4.581, 17.185], [2.819, 3.682, 21.576], [3.135, 0.998, 16.019], [1.57, 7.173, 23.163], [5.674, 5.428, 23.586], [6.904, 5.587, 19.762], [2.222, 10.821, 19.509], [0.424, 5.424, 23.589], [1.571, 3.676, 23.163], [6.371, 3.217, 19.254], [8.068, 3.675, 21.577], [9.12, 1.976, 20.017], [2.951, 0.197, 14.232], [9.482, 8.924, 22.058], [6.82, 3.676, 23.163], [1.407, 10.206, 16.387], [2.744, 3.653, 19.499], [0.426, 8.924, 23.583], [4.233, 8.928, 22.058], [5.348, 10.677, 21.773], [4.017, 5.409, 20.026], [5.433, 5.238, 18.498], [8.901, 5.811, 15.628], [0.426, 1.926, 23.586], [8.068, 7.179, 21.576], [3.452, 10.764, 17.975], [1.534, 8.809, 19.204], [8.135, 7.811, 16.188], [2.867, 5.429, 23.535], [8.256, 7.052, 19.461], [0.096, 7.172, 21.773], [4.339, 6.896, 18.037], [4.057, 8.831, 19.87], [8.76, 9.517, 17.275], [8.428, 10.694, 19.222], [9.09, 8.875, 19.929], [0.098, 3.676, 21.772], [2.817, 10.675, 21.575], [6.365, 6.296, 15.047], [9.483, 5.424, 22.06], [9.814, 3.732, 17.794], [8.333, 1.672, 17.643], [-0.026, 1.838, 17.196], [9.977, 8.318, 15.333], [8.118, 1.929, 23.534], [1.569, 10.674, 23.16], [0.301, 8.943, 17.53], [1.671, 5.367, 18.984], [9.648, 7.125, 17.831], [9.483, 1.926, 22.059], [5.675, 1.926, 23.588], [6.819, 7.177, 23.162], [8.239, 3.678, 19.374], [2.868, 8.926, 23.533], [2.898, 7.236, 19.397], [2.867, 1.928, 23.528], [0.091, 10.752, 18.554], [8.114, 5.427, 23.531], [4.233, 5.427, 22.059], [9.423, 5.417, 19.84], [8.118, 8.927, 23.535], [8.067, 10.678, 21.577], [0.274, 5.454, 17.6], [5.347, 3.676, 21.774], [2.818, 7.176, 21.576], [5.676, 8.929, 23.586], [0.977, 4.923, 15.825], [0.094, 10.675, 21.773], [8.875, 2.428, 12.922], [4.235, 1.926, 22.057], [6.821, 10.676, 23.164], [5.347, 7.178, 21.772], [5.049, 9.78, 14.228], [5.274, 1.752, 18.248], [1.497, 2.195, 18.929], [9.831, 0.99, 15.429], [1.898, 7.812, 14.426], [7.368, 4.813, 15.528], [3.834, 1.868, 19.979], [7.248, 3.16, 14.7], [5.213, 8.965, 17.709], [7.006, 7.486, 17.885], [9.754, 6.146, 12.452], [7.704, 0.595, 15.853], [3.98, 8.506, 15.869], [4.052, 3.773, 18.025], [6.788, 9.071, 15.53], [2.762, 3.99, 15.37], [6.796, 0.835, 13.653], [0.242, 6.378, 14.359], [1.766, 7.334, 17.02], [3.373, 5.802, 15.459], [0.77, 9.941, 14.361]]}, "notes_on_the_results": {"known_limit": "Where our DFT code holds a lanthanide's 4f shell in the core, it uses pslibrary's PAW files with an added f projector. That projector was set by agreement with VASP, so a repeat in VASP isn't wholly independent. "}, "run_times": ["melt and quench of 2 cells with the learned potential PET-MAD, 64 runs (165 atoms): 1,990 to 5,839 s each on 4 vCPUs (AMD EPYC, Intel Xeon).", "r²SCAN relaxation in our DFT code, 128 runs (165 atoms): 114 to 1,464 s each on 16 vCPUs (AMD EPYC, Intel Xeon).", "HSE06 single point in our DFT code, 4 runs (165 atoms): 517 to 882 s each on 16 vCPUs (AMD EPYC)."]}